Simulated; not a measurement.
{"formula": "UPdGe", "space_group": "Pnma", "property": "Bader charges", "method": {"name": "r²SCAN, with Bader's analysis of the density", "program": "our DFT code", "known_error": "In our tests on over 100 crystals, our DFT code's and VASP's mean charges of an element differed by 0.01 e in the median, and by about 0.3 e at most, in perchlorates, where our DFT code's match a calculation with all the electrons."}, "notes": ["A Bader charge is not an oxidation state: in a salt it's usually smaller, and in an alloy it also counts how the atoms share the space.", "Our own script averages the atoms' charges, and gives any maximum of the density on a bond between two like atoms of a non-metal or metalloid to those atoms.", "Electrons between the atoms, as in an electride, count as an atom's unless the density has a maximum there.", "The values leave out spin–orbit coupling.", "The remaining notes are on the crystal's structure and ground state.", "A partly filled 5f shell has several states in r²SCAN, and a calculation can end in one that is up to 0.1 eV per atom above the lowest, with another gap and another ranking of the magnetic orders. In our tests, r²SCAN's volumes for metals with moments on uranium ran from 4% too small to 7% too large.", "DFT can miss strong correlation in the 5f bands of uranium, so the real states at the Fermi level may be quite different.", "r²SCAN can give a metal moments that are too large, or that the real one lacks, and can choose the wrong order."], "caution": "The crystal's structure or ground state is in some doubt; see the notes after the results.", "structure": {"cell": {"a": 7.169, "b": 4.5, "c": 7.495}, "sites": [["U", "4c", 0.0065, 0.25, 0.2184], ["Pd", "4c", 0.2931, 0.25, 0.9224], ["Ge", "4c", 0.2094, 0.25, 0.5881]], "relaxed_in": "r²SCAN", "starting_structure": "a calculated one from the Materials Project"}, "values": {"mean_charges_e": {"U": 1.53, "Pd": -0.89, "Ge": -0.64}, "mean_basin_volumes_Å3": {"U": 21.1, "Pd": 20.0, "Ge": 19.4}}, "ground_state": {"method": "r²SCAN", "program": "our DFT code", "energy_above_hull_meV_per_atom": 0, "magnetic_order": "antiferromagnetic"}, "notes_on_the_results": {"notes": ["The remaining notes are on the crystal's structure and ground state.", "The ground state's moments on uranium are the spins alone, without the orbital moments that spin–orbit coupling brings. The real moments on uranium, and their order, may be quite different, and in many such metals they vanish."]}, "run_times": {"this_property": ["Our DFT code, r²SCAN single point with Bader charges (12 atoms, 400 k-points, spin-polarised): 3.5 min on 16 vCPUs (AMD EPYC)."]}}